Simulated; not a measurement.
{"formula": "BaZnOTe", "space_group": "P6_3mc", "property": "Pockels effect", "method": {"name": "r²SCAN perturbation theory for χ⁽²⁾, the Raman tensors and the Born charges, and r²SCAN+rVV10 finite displacements for the vibrations at Γ, in a clamped cell at 0 K and at low optical frequency", "program": "The DFT code, with our own scripts for combining those by Veithen, Gonze and Ghosez's formula", "known_error": "In our tests on ten bulk crystals with gaps over 1.5 eV in r²SCAN, a main entry was typically 16% from the measured one and 0.6 to 1.3 times it, but three or four times off against films of AlN and GaN, and other entries were rougher."}, "notes": ["r is in Voigt's notation, with x along a and z along c. Symmetry gives the entries that aren't listed, and all change sign in the inverted crystal.", "Each largest value is over all polarisations of the light and directions of the field. The field's sense, which isn't given, is the one that makes r positive, and its parts' signs follow that.", "A field E changes the refractive index n by −n³rE/2.", "r²SCAN can make the gap of an oxide of Zn far too narrow and the electrons' response too large, as in our tests it made ZnO's d₃₃ three times what Zu et al. (arXiv:2304.14532) measured.", "The values leave out spin–orbit coupling.", "The remaining notes are on the crystal's structure and ground state.", "The gap in r²SCAN+rVV10 is typically 20 to 30% too narrow, by our tests.", "With spin–orbit coupling a gap in r²SCAN+rVV10 is usually too narrow, so it needn't be nearer the real one than the gap without."], "structure": {"cell": {"a": 4.302, "c": 12.691}, "sites": [["Ba", "2b", "1/3", "2/3", 0], ["Zn", "2a", 0, 0, 0.2037], ["O", "2a", 0, 0, 0.0549], ["Te", "2b", "1/3", "2/3", 0.285]], "relaxed_in": "r²SCAN+rVV10", "starting_structure": "a calculated one, made by putting other elements into a structure from the Materials Project or the Crystallography Open Database and relaxing it with the learned potential PET-OMat"}, "values": {"largest_r_pm_per_V": 2.75, "largest_n3r_pm_per_V": 27.0, "largest_n3r_over_the_permittivity_along_the_field_pm_per_V": 3.23, "of_the_largest_r": {"light_polarised": "along c", "field": "along c", "electrons_part_pm_per_V": 1.11, "ions_part_pm_per_V": 1.64, "clamped_permittivity_along_the_field": 8.36, "vibrations_that_give_most": [{"frequency_cm-1": 115, "part_pm_per_V": 1.74, "kinetic_energy": "54% on Ba and 45% on Te"}]}, "r_pm_per_V": {"r33": 2.75, "r51": 0.4, "r13": 0.18}, "electrons_parts_pm_per_V": {"r33": 1.11, "r51": -0.09, "r13": -0.07}, "ions_parts_pm_per_V": {"r33": 1.64, "r51": 0.49, "r13": 0.25}, "refractive_indices_for_light_polarised": {"across c": 2.45, "along c": 2.141}}, "ground_state": {"method": "r²SCAN+rVV10", "program": "dft", "energy_above_hull_meV_per_atom": 34, "magnetic_order": "none"}, "notes_on_the_results": {"notes": ["The electrons' response keeps r²SCAN's own gap, which is about 2.6 eV on its k-mesh, though a mesh can miss the band edges. The cell is clamped, as above its acoustic resonances, so the part that a piezoelectric strain adds is left out.", "The product n³r is largest for about the same light and field as r.", "The ratio of n³r to the clamped permittivity along the field is largest for about the same light and field as r."]}, "run_times": {"this_property": ["r²SCAN DFPT Raman tensors and χ⁽²⁾ with their ground state (8 atoms, 72 k-points, 484-point k-mesh for the density and further k-points of its own for the field's response): 2.4 min on 16 vCPUs (AMD EPYC).", "r²SCAN+rVV10 finite-difference Γ-point phonons with their ground state (8 atoms, 147 k-points): 30 s on 16 vCPUs (AMD EPYC).", "r²SCAN DFPT permittivity and Born charges with their ground state (8 atoms, 147 k-points, 243-point k-mesh for the density and further k-points of its own for the field's response): 35 s on 16 vCPUs (AMD EPYC).", "Together these used 56 vCPU-minutes."]}}